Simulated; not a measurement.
{"fragment": "cyclo[C(CH2CH3)CH2CH2CH2CH2]", "formula": "C7H13", "face": "NiSi(111)", "about": "Part of a network of reactions for the thermal atomic layer deposition of NiSi on itself. The slab was cut from the crystal at rev-vdW-DF2's lattice (a = 5.156, b = 3.364, c = 5.600 Å), and is 8.2 Å thick, with its lowest 57% of atoms held and Ni and Si outermost. In rev-vdW-DF2 it had the lowest surface energy, by only 1 to 3%, of 39 endings of 9 low-index faces that aren't polar, each in its smallest cell, at chemical potentials midway between those of the film's equilibria with its two neighbouring solids. In rev-vdW-DF2's tests of this slab with Cl, CO and an adatom, a finer k-mesh than the energies' moved an energy of adsorption by up to 0.01 eV (0.8%), a wider cell (where the site was the same) by 0.009 eV (0.7%), and more held layers by 0.03 eV (2.3%), where the percentages are of those energies' mean size.", "method": "Plane-wave PAW DFT. rev-vdW-DF2 made the structures and vibrations, from starts that learned potentials proposed, and r²SCAN+rVV10, optB88-vdW and RPBE are single points on those structures. optB88-vdW is close kin to rev-vdW-DF2, so their agreement shows little, and RPBE has no dispersion, so it binds large fragments too weakly. A star marks what is adsorbed. Each fragment is alone in its cell on a clean face, where a film that grows is crowded and rough. Energies are electronic, with no zero-point energy unless they say so. The slab is Ni42Si48, with its lowest 51 atoms held, in a cell of 1.16 nm² by 25 Å, with a dipole correction. Its k-mesh is 2×2 shifted for structures and 3×3 shifted for energies, which are extrapolated from a Gaussian smearing of 0.2 eV. Each energy had a search for lower electronic states. rev-vdW-DF2's also tested for a magnet, and the other methods have spin only where it found one. Free molecules and solids were relaxed in rev-vdW-DF2 too, in cells and meshes of their own, and each method has one cutoff for them and the slab. Atoms count as bonded within 1.22 times the sum of their covalent radii plus 0.1 Å, and hollows of different stacking aren't told apart. Wavenumbers are with the slab held still, so by the reduced mass the stretch of a bond to one of its atoms is too low, by up to about half where that atom is much the lighter.", "search": "The learned potential PET-MAD relaxed 112 starts, which were made by docking it at random sites. It then tried 96 changes to the lowest. Another learned potential relaxed 144 more starts. DFT relaxed 5 of the proposed structures.", "known_errors": ["Against 9 binding energies of H, O and small molecules on Ru, Rh and Ir, derived from measurements, the mean absolute error was 0.33 eV (29% of the mean size) in rev-vdW-DF2, 0.49 (43%) in r²SCAN+rVV10, 0.33 (29%) in optB88-vdW and 0.29 (25%) in RPBE. In rev-vdW-DF2, all of them were too strong. RPBE's error is mostly that of NH₃ and two alkanes, which it binds too weakly or not at all. In rev-vdW-DF2, 7 differences between them of over 0.2 eV (0.61 on average) were 25% off, and 100% had the right sign. So rev-vdW-DF2 missed our pass mark (0.2 eV and 25%, with differences under 50% off and 85% right in sign). Trends between faces are barely tested. No measured case had a halogen, a precursor or a large ligand, or was on Mo or a compound.", "A random 75 early fragments were searched again, about three times as hard and from another seed. In rev-vdW-DF2 that found a state over 0.1 eV lower (3% of a mean formation energy) in 6 of them, by at most 0.8 eV. The larger ones among them had had about 50 to 65 starts on PET-MAD, where later ones have 112."], "first_starts_that_became_something_else_on_PET-MAD": {"cyclo[C(CH2CH3)CH2CH2CH2CH]* + H*": 4, "cyclo[C(CHCH3)CH2CH2CH2CH2]* + H*": 1}, "formation_energy_eV": {"reaction": "7 CH4(g) → cyclo[C(CH2CH3)CH2CH2CH2CH2]* + 7.5 H2(g)", "rev-vdW-DF2": 4.0, "r²SCAN+rVV10": 4.57, "optB88-vdW": 3.94, "RPBE": 6.27, "range": "2.33 eV, 50% of their mean size (0.63 eV without RPBE)", "signs": "agree"}, "in_rev-vdW-DF2": {"bonded": "C to 1 Si", "bonds_to_the_slab_Å": {"C8–Si(s)": [1.98]}, "own_bonds_Å": {"C1–C5": 1.53, "C5–C8": 1.54, "C8–C9": 1.55, "C9–C12": 1.54, "C12–C15": 1.55, "C8–C18": 1.54, "C15–C18": 1.53}, "bader_charge_e": -0.58, "bader_charges_e": {"C1": 0.03, "C5": 0.04, "C8": -0.57, "C9": 0.02, "C12": 0.03, "C15": 0.02, "C18": 0.03}, "work_function_eV": {"clean": 4.92, "with_it": 4.42}, "largest_move_of_a_slab_atom_Å": 0.19, "poses_and_their_eV_above_it_on_the_structures_mesh": [["C to 1 Si", 0.0], ["C to 1 Si", 0.02], ["C to 1 Si", 0.06]], "structure_Å": "C1 0.00 0.00 3.80; H2 0.85 0.24 4.46; H3 -0.53 -0.87 4.22; H4 -0.70 0.85 3.84; C5 0.43 -0.24 2.35; H6 0.80 0.72 1.94; H7 -0.47 -0.49 1.77; C8 1.51 -1.31 2.11; C9 2.87 -0.95 2.75; H10 3.44 -0.21 2.17; H11 2.67 -0.49 3.74; C12 3.63 -2.28 2.93; H13 4.19 -2.29 3.88; H14 4.38 -2.42 2.13; C15 2.55 -3.39 2.87; H16 2.70 -4.01 1.97; H17 2.60 -4.09 3.72; C18 1.21 -2.66 2.79; H19 0.83 -2.46 3.80; H20 0.43 -3.26 2.28; Si(s) 1.80 -1.49 0.16"}, "run_times": ["a search for a fragment's poses with the learned potential PET-MAD (110 atoms): 1,036 s on 16 vCPUs (AMD EPYC).", "relaxations with a learned potential, and not DFT (110 atoms): 23 s on one shared H100.", "rev-vdW-DF2 relaxation of a slab, 6 runs (90 to 110 atoms): 40 to 345 s each on 16 vCPUs (AMD EPYC).", "rev-vdW-DF2 single point on a slab, with a search for lower electronic states, 3 runs (90 to 110 atoms): 27 to 483 s each on 16 vCPUs (AMD EPYC).", "r²SCAN+rVV10 single point on a slab, with a search for lower electronic states, 2 runs (90 to 110 atoms): 126 to 264 s each on 16 vCPUs (AMD EPYC).", "optB88-vdW single point on a slab, with a search for lower electronic states, 2 runs (90 to 110 atoms): 44 to 93 s each on 16 vCPUs (AMD EPYC).", "RPBE single point on a slab, with a search for lower electronic states, 2 runs (90 to 110 atoms): 29 to 51 s each on 16 vCPUs (AMD EPYC).", "rev-vdW-DF2 force constants of an adsorbate by finite differences in the DFT code, 4 runs (110 atoms): 653 to 812 s each on 16 vCPUs (AMD EPYC)."]}